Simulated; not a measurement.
{"material": "amorphous SiO₂/largely crystalline HfO₂ with an oxide layer of 50% P and 50% Y", "family": "dipole layers between amorphous silica and largely crystalline hafnia", "design": {"dopant": "P", "codopant": "Y", "share": 50}, "added_cations_1e14_per_cm2": {"P": 3.63, "Y": 3.63}, "method": "Learned potentials made this structure. NEP89 quenched the two films, and PET-MAD relaxed them, and then, with every mass set to 25 u, melted the middle of the stack at 5000 K, held it at 3200 K for 4.5 ps, cooled it to 1400 K in 9 ps and then to 100 K, and relaxed it. r²SCAN at 500 eV (PAW, Γ point, dipole correction) then relaxed it for up to 12 steps, towards 0.12 eV/Å. Atoms tagged 0 stayed where the potentials put them, and those tagged 2 moved as one body. A threshold shift is the vacuum step of a blank, which is the same stack with a layer of HfO₂, less this stack's. In trials with P alone, no chain of bonds joined the silica to the hafnia in 3 of 16 cells. The shift of such a cell is that of two separate faces with the oxide between them, and not of a bonded gate stack.", "check_against_measurements": "This method missed its check: for six elements, differences between mean shifts were 0.32 V off, where 0.25 was allowed and predicting no change gives 0.44. That supports a large change's direction, and not its size. The other quantities are unchecked. No measured shift was compared for P. Measured with Y alone, in other stacks: −0.14 V for 0.1 nm of its oxide, and −0.22 V for 0.7 nm (Zheng et al., IEEE Transactions on Electron Devices, 2022).", "limits": "There is no silicon channel, gate metal or fixed charge, and the layer was put at the interface by hand. The potentials have no explicit long-range electrostatics. PET-MAD's energies favour large dipoles more than r²SCAN's do, so it probably exaggerates differences between layers. The slab's free faces can set its gap.", "note": "This is one small glass. Its step scatters by about 0.8 V from glass to glass, so only the mean of many is a prediction. A state's shares are as the DFT code divides it among the atoms, and another division would give other shares.", "caution": "Some of these results are doubtful; see the notes after them.", "zero_of_the_shifts": "The blank only adds HfO₂ to HfO₂, which should shift nothing, yet its vacuum step lies 0.26 ± 0.05 V from that of the stack with no layer, for an unknown cause. So the zero of these shifts is unsure by about that much, and those from the blank were mostly more negative than the measured ones.", "threshold_shift_of_all_cells_V": {"mean": -0.352, "standard_error": 0.103, "cells": 126, "mean_from_the_stack_with_no_layer": -0.091}, "r2SCAN": {"vacuum_step_hafnia_less_silica_eV": -2.476, "slab_gap_eV": 1.949, "highest_filled_state_shares": {"O": 0.93, "Si": 0.06, "Hf": 0.0, "Y": 0.0, "P": 0.0}, "lowest_empty_state_shares": {"O": 0.41, "Si": 0.0, "Hf": 0.59, "Y": 0.0, "P": 0.0}, "threshold_shift_V": 0.7, "largest_force_left_eV_per_angstrom": 0.918, "dopants": {"P": {"effective_coordination_number": 3.95, "oxygen_bond_angstrom": 1.537, "share_of_its_oxygens_on_Si": 0.38, "share_of_its_oxygens_on_Hf": 0.44}, "Y": {"effective_coordination_number": 4.99, "oxygen_bond_angstrom": 2.242, "share_of_its_oxygens_on_Si": 0.35, "share_of_its_oxygens_on_Hf": 0.6}}, "Si_O_Si_bridges": 39, "oxygens_on_one_Si": 18, "O_O_bonds": 0}, "structure_from_the_learned_potentials": {"cell_angstrom": [10.5, 10.5, 30.0], "elements": "O O Si O Si Si Si O O O O Si O O O O O O O Si O Si O Si O Si Si O O Si O Si O O O O O Si O O Si O Si Si O O Si O O O O Si Si O O O Si O Si O O O O O O O O Si O Si Si O O O O O Hf O O Hf Hf Hf O O Hf O O O O O Hf O O Hf Hf Hf Hf O O O O O Hf O Hf O O O Hf O O O O O O O Hf Hf Hf Hf Hf O Hf Hf O O O O O O Hf O O Hf O O O Hf O O Hf O O O O O Y Y P O O O Y O P O O P P O O O O Y O O O O", "tags": "101011100100100101101010100100100100001110111010000001001110011101100010112121111111211222211212121111211221211222221111112121111111211112211111111111111111111111111111", "positions_angstrom": [[3.316, 1.339, 10.029], [4.858, 1.587, 7.667], [4.968, 6.832, 9.576], [4.294, 5.002, 6.745], [0.447, 4.218, 11.786], [3.218, 10.487, 10.941], [3.302, 4.26, 14.595], [9.667, 4.363, 6.149], [8.791, 8.791, 8.293], [0.023, 5.187, 13.018], [9.619, 6.216, 7.813], [8.195, 3.984, 6.77], [3.97, 6.079, 10.647], [8.882, 0.385, 5.198], [7.023, 5.058, 6.414], [9.886, 3.986, 10.592], [2.601, 3.229, 5.933], [4.753, 9.96, 10.787], [7.224, 3.514, 10.932], [2.325, 1.642, 6.034], [2.711, 8.653, 15.583], [7.65, 1.052, 6.044], [4.636, 4.406, 15.488], [9.894, 7.629, 8.549], [5.155, 0.35, 14.74], [5.708, 5.776, 7.002], [1.197, 8.036, 6.273], [10.301, 5.713, 15.93], [0.794, 8.129, 7.871], [0.125, 5.529, 6.719], [5.918, 7.77, 10.495], [8.999, 10.402, 8.298], [2.305, 1.253, 7.637], [3.225, 5.263, 13.306], [0.942, 1.291, 5.292], [7.701, 0.554, 7.596], [5.988, 5.991, 8.589], [3.509, 1.893, 8.544], [7.438, 9.829, 11.34], [10.16, 9.541, 11.729], [3.498, 4.945, 11.676], [0.524, 9.231, 5.421], [5.97, 9.111, 11.388], [6.018, 9.469, 14.461], [1.462, 7.784, 12.328], [8.339, 3.732, 8.367], [3.245, 8.465, 17.111], [3.242, 3.494, 8.554], [4.696, 9.592, 7.11], [5.389, 7.23, 6.34], [7.774, 2.646, 5.991], [4.857, 0.524, 6.409], [4.173, 8.086, 7.018], [8.183, 5.941, 10.081], [3.883, 7.493, 8.511], [3.593, 0.827, 5.425], [8.411, 4.418, 9.916], [7.099, 2.97, 15.947], [0.841, 8.582, 11.083], [1.544, 5.079, 7.379], [6.196, 0.616, 5.51], [9.474, 2.531, 14.531], [2.029, 9.487, 10.392], [10.473, 7.628, 10.087], [0.556, 6.672, 5.652], [9.169, 0.502, 9.798], [2.01, 4.413, 11.271], [10.387, 0.167, 5.778], [2.803, 8.039, 6.157], [2.924, 4.26, 7.148], [8.923, 10.452, 11.294], [10.269, 0.291, 7.388], [4.666, 2.161, 17.061], [8.492, 1.0, 21.972], [6.105, 4.478, 22.978], [1.709, 0.814, 19.633], [1.83, 6.224, 23.955], [5.064, 6.249, 21.519], [0.472, 3.439, 16.72], [9.005, 4.333, 20.073], [8.605, 8.073, 19.924], [5.383, 2.386, 15.107], [5.776, 4.478, 18.435], [8.485, 8.104, 21.953], [9.516, 0.976, 23.733], [4.266, 0.851, 19.831], [9.199, 1.559, 17.835], [6.104, 0.978, 22.986], [8.302, 2.725, 24.08], [3.16, 7.976, 23.916], [6.993, 6.23, 22.36], [5.715, 8.896, 12.987], [4.086, 7.047, 17.409], [1.831, 9.722, 23.959], [4.027, 7.947, 22.067], [6.994, 2.727, 22.36], [1.54, 2.874, 20.197], [8.3, 6.22, 24.075], [5.019, 2.744, 21.614], [8.541, 4.247, 18.194], [3.158, 4.652, 20.147], [0.186, 7.484, 20.024], [9.517, 4.476, 23.72], [1.798, 0.901, 16.566], [5.693, 9.99, 19.241], [3.156, 0.974, 23.906], [0.079, 2.718, 23.017], [7.512, 2.818, 20.242], [6.994, 9.728, 22.363], [8.441, 4.38, 22.066], [2.531, 6.217, 22.083], [8.299, 9.722, 24.086], [0.078, 6.223, 23.019], [0.078, 9.722, 23.028], [6.103, 7.978, 22.987], [0.791, 4.471, 24.793], [4.122, 4.508, 22.049], [4.122, 0.96, 22.02], [3.182, 1.133, 18.049], [6.282, 7.245, 16.996], [6.98, 3.035, 17.998], [7.134, 5.822, 16.102], [9.516, 7.976, 23.729], [10.375, 1.45, 16.296], [3.158, 4.478, 23.905], [2.936, 7.906, 20.287], [9.87, 9.794, 19.652], [2.569, 9.776, 22.012], [6.832, 0.948, 18.585], [2.12, 4.972, 15.579], [1.787, 6.196, 20.077], [5.111, 9.622, 21.358], [0.79, 0.976, 24.802], [8.719, 0.999, 19.728], [6.681, 8.11, 18.84], [9.697, 10.076, 16.006], [0.499, 4.698, 20.468], [1.829, 2.723, 23.953], [0.789, 7.97, 24.8], [7.983, 6.181, 20.41], [1.386, 9.339, 19.922], [10.088, 2.45, 20.173], [7.466, 9.821, 20.395], [2.542, 2.609, 21.974], [9.049, 1.18, 12.442], [7.651, 9.724, 14.651], [8.311, 4.67, 14.874], [3.866, 4.597, 17.744], [10.155, 1.78, 13.35], [9.532, 8.015, 14.59], [4.293, 9.695, 17.679], [0.542, 0.797, 14.104], [2.719, 0.204, 14.501], [6.229, 2.558, 13.165], [6.379, 3.771, 12.213], [2.925, 0.277, 12.475], [4.87, 4.005, 11.751], [0.867, 4.884, 16.619], [8.779, 8.976, 15.497], [2.491, 2.956, 18.441], [5.622, 8.378, 15.551], [3.295, 2.651, 14.389], [8.12, 8.317, 16.708], [0.905, 6.902, 14.093], [1.471, 5.505, 17.9], [0.545, 2.691, 12.504], [6.995, 4.879, 13.06], [1.961, 8.817, 18.101]]}, "structure_after_r2SCAN": {"cell_angstrom": [10.5, 10.5, 30.0], "elements": "O O Si O Si Si Si O O O O Si O O O O O O O Si O Si O Si O Si Si O O Si O Si O O O O O Si O O Si O Si Si O O Si O O O O Si Si O O O Si O Si O O O O O O O O Si O Si Si O O O O O Hf O O Hf Hf Hf O O Hf O O O O O Hf O O Hf Hf Hf Hf O O O O O Hf O Hf O O O Hf O O O O O O O Hf Hf Hf Hf Hf O Hf Hf O O O O O O Hf O O Hf O O O Hf O O Hf O O O O O Y Y P O O O Y O P O O P P O O O O Y O O O O", "tags": "101011100100100101101010100100100100001110111010000001001110011101100010112121111111211222211212121111211221211222221111112121111111211112211111111111111111111111111111", "positions_angstrom": [[3.351, 1.292, 10.011], [4.858, 1.587, 7.667], [4.917, 6.75, 9.547], [4.294, 5.002, 6.745], [0.396, 3.906, 11.566], [3.162, 10.452, 10.902], [3.259, 4.121, 14.22], [9.667, 4.363, 6.149], [8.791, 8.791, 8.293], [-0.018, 4.919, 12.755], [9.619, 6.216, 7.813], [8.195, 3.984, 6.77], [3.845, 5.923, 10.456], [8.882, 0.385, 5.198], [7.023, 5.058, 6.414], [9.791, 3.6, 10.464], [2.601, 3.229, 5.933], [4.603, 9.726, 10.783], [7.092, 3.135, 10.649], [2.325, 1.642, 6.034], [2.42, 7.849, 15.206], [7.65, 1.052, 6.044], [4.539, 4.232, 15.166], [9.894, 7.629, 8.549], [5.04, -0.054, 14.712], [5.708, 5.776, 7.002], [1.197, 8.036, 6.273], [10.125, 5.25, 15.564], [0.794, 8.129, 7.871], [0.125, 5.529, 6.719], [5.844, 7.584, 10.558], [8.999, 10.402, 8.298], [2.305, 1.253, 7.637], [3.198, 5.122, 12.944], [0.942, 1.291, 5.292], [7.701, 0.554, 7.596], [5.988, 5.991, 8.589], [3.509, 1.893, 8.544], [7.254, 9.763, 11.219], [9.919, 9.462, 11.672], [3.402, 4.686, 11.35], [0.524, 9.231, 5.421], [5.857, 8.942, 11.395], [5.929, 9.064, 14.538], [1.372, 8.109, 12.521], [8.339, 3.732, 8.367], [2.959, 7.862, 16.757], [3.242, 3.494, 8.554], [4.696, 9.592, 7.11], [5.389, 7.23, 6.34], [7.774, 2.646, 5.991], [4.857, 0.524, 6.409], [4.173, 8.086, 7.018], [8.113, 5.656, 10.411], [3.883, 7.493, 8.511], [3.593, 0.827, 5.425], [8.326, 4.218, 9.934], [6.854, 2.64, 15.348], [0.713, 8.635, 11.111], [1.544, 5.079, 7.379], [6.196, 0.616, 5.51], [9.438, 2.311, 14.336], [1.869, 9.553, 10.401], [10.482, 7.582, 10.104], [0.556, 6.672, 5.652], [9.112, 0.509, 9.775], [1.916, 4.128, 10.999], [10.387, 0.167, 5.778], [2.803, 8.039, 6.157], [2.924, 4.26, 7.148], [8.716, 10.386, 11.191], [10.269, 0.291, 7.388], [4.568, 1.972, 16.703], [8.324, 0.593, 21.32], [5.959, 4.062, 22.326], [1.535, 0.365, 18.982], [1.684, 5.808, 23.302], [4.928, 5.825, 20.879], [0.466, 2.994, 16.327], [8.852, 3.934, 19.42], [8.44, 7.68, 19.168], [5.108, 1.981, 14.586], [5.744, 4.397, 17.693], [8.326, 7.695, 21.304], [9.369, 0.559, 23.08], [4.11, 0.455, 19.264], [8.861, 1.265, 17.215], [5.957, 0.561, 22.333], [8.155, 2.309, 23.427], [3.014, 7.56, 23.264], [6.847, 5.814, 21.707], [5.73, 8.638, 12.991], [3.802, 6.484, 17.111], [1.684, 9.305, 23.306], [3.898, 7.51, 21.437], [6.847, 2.31, 21.708], [1.319, 2.438, 19.629], [8.153, 5.804, 23.423], [4.874, 2.339, 20.972], [8.372, 3.861, 17.552], [3.023, 4.26, 19.559], [-0.006, 7.076, 19.523], [9.371, 4.06, 23.067], [1.752, 0.423, 16.008], [5.469, 9.511, 18.655], [3.01, 0.557, 23.253], [-0.068, 2.302, 22.364], [7.313, 2.436, 19.586], [6.847, 9.311, 21.711], [8.292, 3.96, 21.416], [2.4, 5.796, 21.458], [8.152, 9.305, 23.433], [-0.068, 5.807, 22.367], [-0.069, 9.305, 22.375], [5.956, 7.561, 22.334], [0.644, 4.055, 24.14], [3.97, 4.099, 21.415], [3.984, 0.556, 21.392], [3.081, 0.759, 17.497], [6.003, 6.457, 16.805], [6.784, 2.66, 17.346], [7.165, 5.637, 15.577], [9.369, 7.56, 23.076], [10.291, 1.048, 15.91], [3.012, 4.061, 23.252], [2.792, 7.518, 19.723], [9.693, 9.428, 19.097], [2.378, 9.392, 21.375], [6.581, 0.49, 17.956], [1.942, 4.666, 15.127], [1.611, 5.839, 19.446], [4.941, 9.217, 20.767], [0.644, 0.56, 24.149], [8.475, 0.584, 19.089], [6.257, 7.594, 18.47], [9.774, 9.562, 15.967], [0.345, 4.28, 19.846], [1.683, 2.306, 23.3], [0.643, 7.554, 24.147], [7.85, 5.772, 19.75], [1.18, 8.932, 19.417], [9.886, 2.02, 19.521], [7.284, 9.4, 19.733], [2.392, 2.187, 21.35], [8.81, 1.137, 12.283], [7.546, 9.271, 14.92], [8.156, 4.392, 14.386], [3.692, 4.136, 17.326], [10.024, 1.56, 13.126], [9.367, 7.562, 14.574], [3.874, 9.205, 17.255], [0.256, 0.41, 13.814], [2.268, -0.709, 14.077], [5.894, 2.036, 12.652], [6.134, 3.33, 11.839], [2.946, 0.28, 12.437], [4.692, 3.669, 11.281], [0.738, 4.455, 16.179], [8.752, 8.487, 15.608], [2.301, 2.515, 17.928], [5.452, 7.917, 15.539], [3.218, 2.542, 13.954], [8.26, 7.801, 16.925], [0.76, 6.593, 13.943], [1.343, 5.096, 17.437], [0.521, 2.384, 12.325], [6.63, 4.384, 12.804], [1.603, 8.131, 17.636]]}, "notes_on_the_results": {"known_limit": "The melt's height was fixed by an assumed volume for each oxide, mostly near its crystal's, so the added thickness largely repeats that input, and says little about which volumes suit a glass. Also, the blank's own HfO₂ opens about two Si–O–Si bridges a cell, and leaves about four more oxygens on one Si, so a gain in bridges against the blank needn't mean that a layer makes any. "}, "run_times": ["melt and quench of 2 cells with the learned potential PET-MAD, 64 runs (168 atoms): 2,067 to 4,628 s each on 4 vCPUs (AMD EPYC, Intel Xeon).", "r²SCAN relaxation, 128 runs (168 atoms): 126 to 1,154 s each on 16 vCPUs (AMD EPYC, Intel Xeon).", "HSE06 single point, 4 runs (168 atoms): 426 to 1,003 s each on 16 vCPUs (AMD EPYC, Intel Xeon)."]}